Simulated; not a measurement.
{"formula": "Na2NbPN4", "space_group": "I-4", "property": "Bader charges", "method": {"name": "r²SCAN, with Bader's analysis of the density", "program": "our DFT code", "known_error": "In our tests on over 100 crystals, our DFT code's and VASP's mean charges of an element differed by 0.01 e in the median, and by about 0.3 e at most, in perchlorates, where our DFT code's match a calculation with all the electrons."}, "notes": ["A Bader charge is not an oxidation state: in a salt it's usually smaller, and in an alloy it also counts how the atoms share the space.", "Our own script averages the atoms' charges, and gives any maximum of the density on a bond between two like atoms of a non-metal or metalloid to those atoms.", "The remaining notes are on the crystal's structure and ground state.", "The gap in r²SCAN is typically 20 to 30% too narrow, by our tests."], "values": {"mean_charges_e": {"Na": 0.86, "Nb": 2.39, "P": 3.57, "N": -1.92}, "mean_basin_volumes_Å3": {"Na": 9.2, "Nb": 12.1, "P": 3.7, "N": 18.5}}, "structure": {"cell": {"a": 5.195, "c": 8.006}, "sites": [["Na", "2a", 0, 0, 0], ["Na", "2c", 0, 0.5, 0.25], ["Nb", "2b", 0, 0, 0.5], ["P", "2d", 0, 0.5, 0.75], ["N", "8g", 0.136, 0.2767, 0.6343]], "relaxed_in": "r²SCAN", "starting_structure": "a calculated one from the Alexandria database"}, "ground_state": {"method": "r²SCAN", "program": "our DFT code", "energy_above_hull_meV_per_atom": 37, "magnetic_order": "none"}, "run_times": {"this_property": ["Our DFT code, r²SCAN single point with Bader charges (8 atoms, 7×7×7 k-mesh): 19 s on 4 vCPUs (Intel Xeon)."]}}